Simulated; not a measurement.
{"formula": "ZnFeF5·2H2O", "space_group": "Imma", "property": "effective masses", "method": {"name": "r²SCAN+U without spin–orbit coupling or phonons, as the bare bands' conductivity masses, averaged over each edge's carriers at 300 K", "program": "The DFT code and BoltzTraP2 26.3.1"}, "notes": ["A carrier's mass is the harmonic mean over directions.", "The distance to the next band is the least at one k-point, among the states within 0.1 eV of the edge.", "The moments are held in their order, which a real crystal may have lost at 300 K. Another order, even of nearly the same energy, can halve or double a heavy mass.", "Values are capped at 50 mₑ. A heavier mass is only rough, and the interpolation's noise can make it far too light.", "These masses can depend strongly on the U, and with the same U two codes differed by a quarter in one of our tests. Real carriers in such a crystal may hop as small polarons, which are left out.", "Coordinates of k are in the reciprocal axes of the conventional cell.", "The remaining notes are on the crystal's structure and ground state.", "A measured crystal that otherwise matches it is reported with a distortion to a lower symmetry, which the calculated one lacks.", "In our tests on five chlorides and bromides, the gap in r²SCAN with a U was up to 1.5 eV too narrow. We have tested no fluoride, whose gap may be several eV too narrow.", "r²SCAN+U can choose the wrong magnetic order, or give one to a crystal that really has none."], "caution": "Some of these results are doubtful; see the notes after them.", "values": {"electron_mass_mₑ": "over 50", "electron_masses_by_direction_mₑ": {"along a": "over 50", "along c": "over 50", "along b": "over 50"}, "electron_density_of_states_mass_mₑ": 43, "effective_density_of_conduction_states_at_300_K_per_cm3": 7.1e+21, "conduction_bottom_at": "zone-boundary point k = (0.5, 0, 0.5)", "distance_to_the_next_conduction_band_of_its_spin_eV": 0.0, "hole_mass_mₑ": 3.2, "hole_masses_by_direction_mₑ": {"along c": 1.9, "along b": 3.3, "along a": 9.6}, "hole_density_of_states_mass_mₑ": 3.8, "effective_density_of_valence_states_at_300_K_per_cm3": 1.8e+20, "valence_top_at": "zone-boundary point k = (0.5, 0, 0.5)", "distance_to_the_next_valence_band_of_its_spin_eV": 0.06}, "structure": {"cell": {"a": 7.489, "b": 10.811, "c": 6.45}, "sites": [["Zn", "4a", 0, 0, 0], ["Fe", "4c", 0.25, 0.25, 0.25], ["O", "8h", 0, 0.0565, 0.7012], ["H", "16j", 0.1044, 0.0836, 0.6239], ["F", "4e", 0, 0.25, 0.3334], ["F", "16j", 0.2058, 0.1233, 0.0451]], "relaxed_in": "r²SCAN+U (U = 2.5 eV on Fe)", "starting_structure": "a measured one from the Crystallography Open Database"}, "ground_state": {"method": "r²SCAN+U", "program": "dft", "energy_above_hull_meV_per_atom": 0, "magnetic_order": "antiferromagnetic"}, "notes_on_the_results": {"notes": ["The conduction band comes within 0.02 eV of its bottom at the zone-boundary point k = (0.5, 0, 0.5) too.", "Electrons, whose edge lies at the zone-boundary point k = (0.5, 0, 0.5): 84 mₑ along a, 370 along c and 590 along b, with a harmonic mean of 180. Their band comes within 0.02 eV of that edge at the zone-boundary point k = (0.5, 0, 0.5), where the gap counts as direct. Their density-of-states mass, with all bands and valleys, is 42.9 mₑ. At the edge's own wavevector, the next band of its spin lies 0.04 eV higher. Among the states within 0.1 eV of the edge, that vertical distance falls to zero.", "The remaining notes are on the crystal's structure and ground state.", "The crystal's relaxation began in space group Imm2 with 26 atoms in the primitive cell, and ended within 0.03 Å of the higher symmetry of space group Imma."], "on_the_method": {"known_error": "We have no test on magnets or on bands as narrow as its electrons' and holes', whose masses depend strongly on the functional and the U, and whose real carriers often hop as small polarons."}}, "run_times": {"this_property": ["r²SCAN+U single point with band energies, 4 runs (26 atoms, 144 k-points, spin-polarised): from 38 s (bands at 77 k-points) to 2.0 min (bands at 320 k-points) on 16 vCPUs (AMD EPYC), summing to 5.7 min.", "BoltzTraP2, band interpolation and Boltzmann transport (26 atoms, 12 bands, 338 irreducible k-points): 8 s on 4 vCPUs (AMD EPYC).", "Together these used 92 vCPU-minutes."]}}